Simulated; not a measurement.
{"formula": "CsMnCl3", "space_group": "Pm-3m", "property": "refractive index and optical absorption", "method": {"name": "r²SCAN+U+rVV10 by independent particles, moved to HSE06's gap, without excitons, local fields, phonons or spin–orbit coupling", "program": "dft", "known_error": "We have no test on magnets, and in our tests on 54 other crystals with direct gaps over 1.2 eV, it missed the refractive index measured below the gap by 3% on average."}, "notes": ["In a magnet one shift for all transitions is crude, and those within an ion's own shell, which colour many such crystals, are missing.", "The onsets share the error of HSE06's gap. We have no test on such salts of divalent manganese, and in our tests on ten ionic halides without moments, to which it gave 4 to 6 eV, HSE06 was 1.1 to 2.6 eV narrower than the measured band gap.", "The remaining notes are on the crystal's structure and ground state.", "In our tests on five chlorides and bromides, the gap in r²SCAN with a U was up to 1.5 eV too narrow.", "r²SCAN+U+rVV10 can choose the wrong magnetic order, or give one to a crystal that really has none."], "values": {"refractive_index_at_long_wavelengths": 1.79, "electronic_permittivity": 3.22, "refractive_index_at_589_nm": 1.82, "abbe_number": 39, "onset_of_direct_absorption_at_1_per_μm_eV": 5.61, "onset_above_band_gap_eV": 0.29, "onset_of_direct_absorption_at_10_per_μm_eV": 5.71, "direct_absorption_at_589_nm_per_μm": 0, "efficiency_of_an_ideal_solar_cell_0.5_μm_thick_by_direct_absorption_percent": 0.0}, "measured": ["Measured on CsMnCl3 (I, R-3m): refractive index 1.7197 (at 629 nm, along c).", "Measured on CsMnCl3 (I, R-3m): refractive index 1.692 (at 643.3 nm, in the basal plane)."], "structure": {"cell": {"a": 5.093}, "sites": [["Cs", "1a", 0, 0, 0], ["Mn", "1b", 0.5, 0.5, 0.5], ["Cl", "3c", 0, 0.5, 0.5]], "relaxed_in": "r²SCAN+U+rVV10 (U = 1.7 eV on Mn)", "starting_structure": "a calculated one from the Materials Cloud three-dimensional crystals database, as copied in the data set Massive Atomic Diversity"}, "ground_state": {"method": "r²SCAN+U+rVV10", "program": "dft", "energy_above_hull_meV_per_atom": 0, "magnetic_order": "antiferromagnetic"}, "notes_on_the_results": {"notes": ["Every transition is moved up by 0.73 eV, which makes the least direct gap 5.51 eV, as in HSE06. The band gap in HSE06 is 5.32 eV, and without phonons nothing is absorbed between the two.", "The transition across r²SCAN+U+rVV10's least direct gap is forbidden or nearly so: its Kane energy 2|p|²/m is under 0.01 eV. The first transition at that point whose mean Kane energy is 1 eV or more lies 0.45 eV higher.", "Up to 13 eV, the mean ε₂, smoothed, has 6 peaks, of which the lowest in energy and the most prominent are 1.4 at 5.8 eV, 3.9 at 6.7 eV, 4.2 at 9.5 eV and 4.3 at 10.6 eV."]}, "run_times": {"this_property": ["HSE06 single point with band energies (10 atoms, 3×3×3 k-mesh, bands at 3 k-points, spin-polarised): 21 s on 16 vCPUs (AMD EPYC).", "r²SCAN+U+rVV10 single point with independent-particle optics, 2 runs (10 atoms, 5×5×5 k-mesh, spin-polarised): 21 s (1 k-point for the optics, 38 empty bands) and 2.6 min (58 empty bands) on 4 vCPUs (AMD EPYC).", "Together these used 17 vCPU-minutes."]}}